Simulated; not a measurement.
{"formula": "LiTl2IrCl6", "space_group": "P-3m1", "property": "orbital make-up of the electronic states", "method": {"name": "r²SCAN+rVV10, with Löwdin's projections of the states", "program": "our DFT code", "known_error": "In our tests on 61 crystals, our DFT code and VASP agreed within 0.05 eV on a centre and 1 point on a share nine times in ten, but another choice of orbitals often changes a share by 10 to 60% of itself, and typically moves a centre by 0.1 eV, or by 0.3 for an early metal's d and 0.7 for a metal's p."}, "notes": ["Our DFT code projects the states on free atoms' orbitals, made orthogonal by Löwdin's method, and our own script averages over energy, so counts and shares are approximate.", "A shell's centre is the mean energy of the middle 80% of its filled states, over all its element's atoms, and its marks are the means around their 10% and 90% points. Its count includes its share of the bonds, so a formally empty shell has one too.", "Energies are from the valence-band top, and states are counted down to −12 eV, or −17 for Tl 6s, Tl 6p and Cl 3p. A shell may have gaps between its marks, so its centre is a mean and needn't be a level. Weight in a distant band can pull a mark far out, and the centre too.", "The shares of the highest filled and the lowest empty state are means over any states that are degenerate with them. Those within 0.3 eV can differ, since a flatter band nearby can outweigh that state.", "The rest of the states lies in shells that aren't named, such as most elements' outer s, or in no orbital, as between the atoms. Most metals' empty p shells aren't projected on, so their neighbours' counts and shares take in part of that weight.", "These states are calculated without spin–orbit coupling, which would split Ir 5d and Tl 6p.", "The remaining notes are on the crystal's structure and ground state.", "In our tests on compounds of Rh, Ir, Pd, Pt or Au with oxygen or a halogen, the gap in r²SCAN+rVV10 was typically 30 to 50% narrower than HSE06's, which may itself be too wide.", "With spin–orbit coupling a gap in r²SCAN+rVV10 is usually too narrow, so it needn't be nearer the real one than the gap without."], "values": {"filled_shells": {"Tl 6s": {"electrons_per_atom": 2.0, "centre_eV": -3.89, "lower_mark_eV": -5.7, "upper_mark_eV": -1.7}, "Tl 6p": {"electrons_per_atom": 0.7, "centre_eV": null, "lower_mark_eV": null, "upper_mark_eV": -1.1}, "Ir 5d": {"electrons_per_atom": 7.4, "centre_eV": -2.32, "lower_mark_eV": -5.2, "upper_mark_eV": -0.2}, "Cl 3p": {"electrons_per_atom": 5.4, "centre_eV": -3.18, "lower_mark_eV": -5.3, "upper_mark_eV": -1.4}}, "shares_within_0.3_eV_of_the_valence_band_top_percent": {"Ir 5d": 60, "Cl 3p": 35, "Tl 6s": 2, "Tl 6p": 2, "the rest": 1}, "shares_within_0.3_eV_of_the_conduction_band_bottom_percent": {"Ir 5d": 49, "Cl 3p": 32, "Tl 6p": 9, "the rest": 9}, "shares_of_the_highest_filled_state_percent": {"Ir 5d": 57, "Cl 3p": 39, "Tl 6s": 3, "Tl 6p": 1, "the rest": 1}, "shares_of_the_lowest_empty_state_percent": {"Ir 5d": 48, "Cl 3p": 26, "Tl 6p": 14, "Tl 6s": 1, "the rest": 11}}, "structure": {"cell": {"a": 6.827, "c": 5.9}, "sites": [["Li", "1a", 0, 0, 0], ["Tl", "2d", "1/3", "2/3", 0.2882], ["Ir", "1b", 0, 0, 0.5], ["Cl", "6i", 0.1627, 0.8373, 0.7301]], "relaxed_in": "r²SCAN+rVV10", "starting_structure": "a calculated one, made by putting other elements into a structure from the Materials Project or the Crystallography Open Database and relaxing it with the learned potential PET-OMat"}, "ground_state": {"method": "r²SCAN+rVV10", "program": "our DFT code", "energy_above_hull_meV_per_atom": 0, "magnetic_order": "none"}, "notes_on_the_results": {"notes": ["Part of Tl 6p lies far down, among the s bands, which pull its lower mark down to −15.6 eV, and can pull its centre too, which comes out at −5.99 eV, so neither is given as a value."]}, "run_times": {"this_property": ["Our DFT code, r²SCAN+rVV10 single point with density of states (10 atoms, 5×5×5 k-mesh, 10×10×10 k-mesh for the density of states): 24 s on 16 vCPUs (Intel Xeon)."]}}